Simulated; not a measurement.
{"formula": "K3SbS4", "space_group": "Cmc2_1", "property": "the optical frequencies, with the atoms that move in each", "method": {"name": "lattice dynamics at Γ, starting from the crystal as relaxed in LDA", "program": "our DFT code", "run_in": "LDA", "as_run": ["Our DFT code calculated the vibrations at Γ by perturbation theory in LDA, for the relaxed crystal."], "in_general": "The harmonic frequencies at the zone centre of the primitive cell are calculated in the ground state's own method and magnetic order, for a metal or an insulator. They leave out the longitudinal shift, anharmonicity and the rest of the zone, so they can't show that a crystal is stable. Against 15 or more crystals' measurements, r²SCAN's and HSE06's highest frequency was typically 2 or 3% off, more if soft. Our DFT code gives the force constants, or VASP the forces on displaced atoms, from which our own scripts take them. The scripts impose the crystal's symmetry and the acoustic sum rule, and find the modes."}, "notes": ["Our DFT code calculated the vibrations at Γ by perturbation theory in LDA, for the relaxed crystal."], "values": {"lowest_optical_vibration_at_Γ_in_cm⁻¹": 28, "highest_vibration_at_Γ_without_the_longitudinal_shift_in_cm⁻¹": 370}, "structure": {"cell": {"a": 10.316, "b": 10.969, "c": 7.471}, "sites": [["K", "4a", 0, 0.2059, 0], ["K", "8b", 0.2254, 0.4718, 0.0105], ["Sb", "4a", 0, 0.2551, 0.501], ["S", "4a", 0, 0.0666, 0.3504], ["S", "4a", 0, 0.415, 0.2919], ["S", "8b", 0.1853, 0.2698, 0.6814]], "relaxed_in": "LDA", "starting_structure": "a measured one from the Crystallography Open Database"}, "notes_on_the_results": {"notes": ["Optical vibrations at Γ in cm⁻¹, each with the element that has the largest share of its kinetic energy: 28 (73% K), 47 (49% K), 55 (79% K), 57 (46% Sb), 62 (45% Sb), 62 (46% K), 73 (80% K), 85 (55% K), 85 (55% K), 86 (65% K), 91 (78% K), 95 (60% K), 109 (81% K), 118 (81% K), 120 (85% K), 135 (52% K), 135 (50% K), 138 (59% K), 141 (82% S), 146 (66% S), 150 (67% S), 155 (78% K), 155 (84% K), 155 (58% S), 159 (79% K), 160 (58% S), 161 (51% S), 177 (95% S), 178 (99% S), 180 (93% S), 183 (91% S), 198 (83% S), 198 (66% S), 198 (71% S), 199 (66% S), 202 (71% S), 202 (76% S), 343 (98% S), 345 (99% S), 356 (77% S), 359 (76% S), 362 (76% S), 365 (73% S), 368 (73% S), 370 (72% S). In a polar crystal these are the transverse frequencies.", "Each element's frequency in cm⁻¹, if one of its atoms moved in every primitive cell, all in step, with the other atoms held, as a root mean square over sites and directions: K 123, Sb 202 and S 228. The root mean square of all the frequencies at Γ, with the three acoustic ones as zero, is 192 cm⁻¹."]}, "run_times": {"this_calculation": ["Our DFT code, LDA DFPT Γ-point phonons with their ground state (16 atoms, 36 k-points): 27 s on 16 vCPUs (AMD EPYC)."]}}